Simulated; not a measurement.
{"material": "amorphous Ge₂₄In₂₀Te₅₆", "nominal_atomic_percent": {"Ge": 24.0, "In": 20.0, "Te": 56.0}, "how_its_cells_were_made": "A learned potential (a NEP) cooled 6 melts of about 100 atoms (starting temperature 1200 K) at 0.7 to 2.1 K/ps, under 0.3 GPa, and another, PET-MAD, annealed them. VASP, in r²SCAN+rVV10 without spin, then relaxed each glass's atoms and volume at 0 K. The melts were cooled under a load, which was chosen to bring six trial glasses near their measured densities. So fast a quench leaves more disorder than a real glass has, and the composition may really crystallise or unmix.", "cell": "Number 2 of 6. One cell's values scatter about the glass's.", "atoms_in_the_cell": {"Ge": 24, "In": 20, "Te": 56}, "structure": {"method": "A learned potential's quench, last relaxed in r²SCAN+rVV10 by our DFT code.", "cubic_cell_side_angstrom": 14.651, "positions_angstrom": {"Ge": [[5.26, 5.54, 8.22], [3.23, 6.85, 11.7], [6.98, 12.71, 7.23], [8.04, 2.0, 2.22], [5.61, 13.35, 2.45], [3.35, 8.92, 13.02], [8.55, 5.55, 4.99], [12.46, 0.91, 3.06], [0.75, 6.39, 11.34], [8.19, 3.07, 14.2], [10.76, 8.67, 4.79], [3.26, 14.28, 7.42], [5.47, 5.64, 11.87], [11.47, 7.95, 11.37], [11.53, 1.87, 13.84], [8.58, 11.35, 10.77], [14.61, 9.62, 4.17], [10.87, 11.8, 7.27], [14.01, 0.49, 6.84], [2.28, 13.68, 14.61], [8.23, 8.72, 7.8], [3.04, 10.03, 2.7], [7.62, 9.13, 11.88], [1.53, 6.33, 7.75]], "In": [[9.55, 12.72, 3.26], [4.38, 9.82, 6.79], [5.87, 0.75, 11.3], [5.47, 2.24, 5.45], [0.54, 6.43, 0.83], [3.48, 6.1, 4.34], [14.55, 12.47, 6.76], [0.82, 2.33, 14.03], [11.0, 10.57, 14.19], [0.36, 14.57, 10.86], [12.99, 4.35, 8.61], [0.17, 10.48, 10.97], [9.5, 0.91, 6.6], [4.2, 2.93, 1.18], [13.58, 13.27, 2.15], [10.63, 5.39, 1.71], [13.32, 4.63, 4.08], [6.49, 8.64, 3.62], [8.22, 13.44, 14.02], [8.21, 3.93, 9.88]], "Te": [[9.0, 7.73, 2.77], [1.39, 4.69, 2.89], [10.46, 9.73, 9.52], [9.02, 13.66, 8.74], [13.18, 10.02, 6.51], [7.88, 3.35, 6.98], [14.53, 12.95, 14.09], [4.06, 11.87, 0.65], [5.85, 9.01, 13.88], [2.09, 0.95, 1.72], [10.46, 12.67, 12.46], [6.5, 5.15, 14.2], [0.95, 12.16, 3.94], [2.47, 11.87, 7.95], [13.61, 6.03, 6.46], [6.18, 10.73, 8.91], [12.75, 7.12, 2.42], [7.54, 0.24, 4.48], [2.85, 10.98, 11.55], [14.37, 8.05, 9.51], [3.45, 0.21, 4.93], [13.63, 2.14, 11.88], [3.72, 7.61, 9.23], [1.47, 1.26, 8.43], [13.75, 5.63, 13.2], [10.1, 6.86, 6.75], [1.55, 9.05, 0.32], [13.19, 2.79, 1.16], [5.58, 0.33, 8.39], [11.38, 13.81, 5.26], [9.96, 0.26, 1.26], [6.1, 0.84, 0.54], [2.08, 8.46, 5.59], [5.04, 3.52, 10.38], [13.23, 9.34, 13.0], [6.19, 12.77, 12.14], [2.75, 4.38, 13.9], [10.86, 5.19, 10.2], [0.99, 4.34, 9.76], [11.72, 10.99, 2.24], [13.42, 12.58, 9.76], [10.43, 3.72, 3.96], [3.35, 4.31, 6.62], [6.1, 7.43, 6.2], [10.46, 4.47, 13.72], [7.38, 6.85, 10.31], [7.56, 11.58, 1.52], [8.56, 1.75, 11.85], [5.29, 11.09, 4.4], [5.67, 4.14, 3.27], [2.81, 0.35, 12.36], [4.43, 7.63, 2.06], [14.48, 1.87, 4.67], [9.56, 8.19, 13.48], [12.07, 1.68, 8.24], [8.94, 10.65, 5.71]]}}, "density": {"method": "The volume that VASP's r²SCAN+rVV10 gave after the learned potential's quench.", "known_error": "It was about 4% under the measured density in 32 chalcogenide glasses and films.", "g_per_cm3": 5.91}, "thermal_conductivity": {"method": "Calculated by the harmonic theory of Allen and Feldman, in r²SCAN+rVV10 without spin, by our plane-wave PAW DFT code. That relaxed the cell's atoms again at its volume, to 0.003 eV/Å, and found its force constants by perturbation theory, at 300 eV and Γ. They were interpolated to 4×4×4 wavevectors. The long-ranged forces of the Born charges are left out in this cell, where the filled and empty levels at that k-point, which may be a defect's, lie within 0.5 eV, and the levels there are smeared by 0.05 eV. A mode's diffusivity sums its couplings to the others by the heat flux, and we gave that sum's delta function a Gaussian's standard deviation of 0.31 meV, which is four spacings of the lower half of the modes. The modes have Bose–Einstein statistics, and the structure is frozen at every temperature. Anharmonicity, the long free paths of sound waves, any electrons' heat and a film's interfaces are left out.", "known_error": "It usually reads low, and it failed its check on changes. For about 35 chalcogenide glasses and films at room temperature, it gave a median of about 0.75 of the measured value, and 0.6 to 1.15 for eight in ten. Most bulk selenides read about 0.7, as did Ge₂Sb₂Te₅, the best-measured film, while one laboratory's films and two Te-rich glasses mostly read high. It followed the changes among bulk Ge–Ga–Se glasses, but among like tellurides it did worse than assuming none. Other temperatures are unchecked, and many such glasses soften or crystallise below 600 K.", "cautions": ["Some of these results are doubtful; see the notes after them."], "at_300_k_w_per_m_k": 0.183, "along_x_y_and_z_at_300_k_w_per_m_k": [0.19, 0.179, 0.181], "by_temperature_w_per_m_k": {"100 K": 0.17, "150 K": 0.178, "200 K": 0.181, "250 K": 0.182, "300 K": 0.183, "400 K": 0.184, "500 K": 0.184, "600 K": 0.185}, "notes_on_the_results": {"cautions": ["In this cell, the Bragg reflections are near or over our limit for a glass, so there may be some crystalline order."]}}, "notes_on_the_results": {"remarks": ["2 of the 6 melts showed Bragg peaks at first, and ended amorphous only when cooled again, faster."]}, "run_times": ["r²SCAN+rVV10 relaxation, perturbation theory and Allen–Feldman sums in our DFT code (100 atoms): 941 s on 16 vCPUs (AMD EPYC)."]}